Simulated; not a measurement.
{"formula": "Y2Pt3Cu", "space_group": "P6_3/mmc", "property": "electric field gradients and quadrupole couplings", "method": {"name": "r²SCAN", "program": "dft", "known_error": "These runs use's own PAW data, which differ from the ground state's."}, "notes": ["The gradients are for atoms at rest. Vzz is the tensor's principal value of largest size. A coupling is the size of eQVzz/h, for the isotope's tabulated quadrupole moment Q (Stone, IAEA, INDC(NDS)-0833, 2021).", "Spin–orbit coupling is left out, which can move the gradients at and beside Pt. In our tests it moved some heavy elements' by next to nothing, and Bi's in Bi₂Se₃ by over half.", "We haven't compared a gradient at Pt with measurement, so the known error doesn't cover it."], "caution": "Some of these results are doubtful; see the notes after them.", "structure": {"cell": {"a": 5.496, "c": 8.288}, "sites": [["Y", "4f", "1/3", "2/3", 0.058], ["Pt", "6h", 0.8338, 0.6676, 0.25], ["Cu", "2a", 0, 0, 0]], "relaxed_in": "r²SCAN", "starting_structure": "a calculated one from the Alexandria database"}, "values": {"sites": {"Y": {"Vzz_1e21_V_per_m2": 0.1, "asymmetry": 0.0}, "Pt": {"Vzz_1e21_V_per_m2": -22.9, "asymmetry": 0.66, "Vzz_axis": "at right angles to c"}, "Cu": {"Vzz_1e21_V_per_m2": -4.42, "asymmetry": 0.0, "isotope": "63Cu", "quadrupole_coupling_size_MHz": 23.5, "highest_NQR_line_MHz": 11.8}}}, "ground_state": {"method": "r²SCAN", "program": "dft", "energy_above_hull_meV_per_atom": 24, "magnetic_order": "none"}, "notes_on_the_results": {"notes": ["By Löwdin's projections in the DFT code, Pt's d orbitals hold 9.01 electrons, and dxy + dx²−y² − (dxz + dyz)/2 − dz² is +0.08, with z along the axis of Vzz. These counts move charge from anions to cations, so they compare only between sites with like neighbours, and to about 0.03 electron. A positive imbalance makes Vzz more positive, but uneven p orbitals, which aren't counted, often outweigh it.", "The gradient at Pt is what is left of large parts that cancel.", "At Y and Cu, a coarser mesh of k-points may change the gradient by up to a quarter, or by 0.04 × 10²¹ V/m² where it is small."]}, "run_times": {"this_property": ["r²SCAN single point with electric field gradients (12 atoms, 1,152 k-points): 80 s on 4 vCPUs (Intel Xeon).", "r²SCAN single point with electric field gradients on a coarser k-mesh as a check (12 atoms, 486 k-points): 45 s on 4 vCPUs (Intel Xeon).", "r²SCAN single point (12 atoms, 486 k-points): 30 s on 4 vCPUs (AMD EPYC).", "Together these used 10 vCPU-minutes."]}}